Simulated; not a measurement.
{"step": "Ti(CH3)Cl* → Ti(CH3)* + Cl*", "face": "TiN(100)", "about": "Part of a network of reactions for the thermal atomic layer deposition of TiN on itself. The slab was cut from the crystal at rev-vdW-DF2's lattice (a = 4.230 Å), and is 6.4 Å thick, with its lowest 50% of atoms held and N and Ti outermost. In rev-vdW-DF2 it had the lowest surface energy of 6 endings with the film's own formula, of 6 low-index faces that aren't polar, each in its smallest cell. In rev-vdW-DF2's tests of this slab with Cl, CO and an adatom, a finer k-mesh than the energies' moved an energy of adsorption by up to 0.03 eV (1.4%), a wider cell (where the site was the same) by 0.010 eV (0.5%), and more held layers by 0.12 eV (6.2%), where the percentages are of those energies' mean size. Its low work function can bring the program's warning of density in the vacuum, but 7.5 Å more vacuum moved the energies of NH₃, NH₂ and Br by under 0.001 eV (0.1% of their binding). Vibrations are taken on a rigid slab, so by the reduced mass the stretch of a bond to one of its N, other than H's, can be a quarter or more too low.", "method": "Plane-wave PAW DFT in our DFT code. rev-vdW-DF2 made the structures and vibrations, from starts that learned potentials proposed, and r²SCAN+rVV10, optB88-vdW and RPBE are single points on those structures. optB88-vdW is close kin to rev-vdW-DF2, so their agreement shows little, and RPBE has no dispersion, so it binds large fragments too weakly. A star marks what is adsorbed. Each fragment is alone in its cell on a clean face, where a film that grows is crowded and rough. Energies are electronic, with no zero-point energy unless they say so. The slab is Ti48N48, with its lowest 48 atoms held, in a cell of 1.07 nm² by 22.5 Å, with a dipole correction. Its k-mesh is 2×2 shifted for structures and 3×3 for energies, which are extrapolated from a Gaussian smearing of 0.2 eV. Each energy had a search for lower electronic states. rev-vdW-DF2's also tested for a magnet, and the other methods have spin only where it found one. Wavenumbers are with the slab held still, so by the reduced mass the stretch of a bond to one of its atoms is too low, by up to about half where that atom is much the lighter. Reactants and products are each at their lowest found, and apart, from runs that aren't among those timed here. Atoms count as bonded within 1.22 times the sum of their covalent radii plus 0.1 Å, and hollows of different stacking aren't told apart.", "search": "The learned potential PET-MAD began 18 scans and 40 guesses with the bonds half made, and refined the lowest, which it also tried at 24 other places. Another learned potential climbed from 32 copies of the lowest tops. DFT tried 1 of the lowest paths, and a lower one may exist. Moves between sites and conformers are taken to be faster than the step. One calculator jumped between all these structures, which is the likely cause of any warning on its trajectory's energy.", "known_errors": ["Against 15 barriers of small molecules on Ru, Rh, Ir and NiAl, derived from measurements (three are those of functionals that match molecular beams, one of them RPBE), the mean absolute error was 0.41 eV (46% of the mean size) in rev-vdW-DF2, 0.50 (55%) in r²SCAN+rVV10, 0.35 (39%) in optB88-vdW and 0.16 (18%) in RPBE. On average rev-vdW-DF2 put the 7 from the gas 0.56 eV (77%) too low, the 5 splittings on the surface 0.29 eV (31%) too low and the 3 recombinations 0.28 eV (22%) too high. In rev-vdW-DF2, 29 differences between them of over 0.2 eV (0.87 on average) were 58% off, and 86% had the right sign. So rev-vdW-DF2 missed our pass mark (0.2 eV and 25%, with differences under 50% off and 85% right in sign). RPBE met it. Trends between faces are barely tested. No measured case had a halogen, a precursor or a large ligand, or was on Mo or a silicide.", "In all 26 whole reactions that were checked against tabulated enthalpies (of metal halides, carbonyls and RuO₄), all four methods put the way from the gaseous precursor to the film too far uphill, by a mean 1.6 to 1.9 eV a molecule (47% to 57% of the mean size). Their spread doesn't show this error, and how it's shared among the steps is unknown.", "A random 162 steps were searched again on PET-MAD alone, about three times as hard and from another seed. In rev-vdW-DF2 its top was over 0.1 eV lower (about 14% of a typical barrier) in 24, and that much higher in 11. Only 10 of the lower ones were converged saddles that lead to the products, and those were at most 0.5 eV lower.", "As a test of the program alone, VASP made r²SCAN+rVV10 single points on the same structures for 1099 steps of smaller fragments without spin. Its barriers differed from our DFT code's by a mean 0.004 eV (0.6% of their mean size), and by at most 0.03."], "outcome": "The top is a saddle that was converged on DFT's forces, with a negative curvature along its mode. DFT relaxations from its two sides gave the structures before and after it. Those could stop at 0.05 eV/Å, so either may be a shelf and no true minimum.", "top_above_the_reactants_eV": {"rev-vdW-DF2": 1.54, "r²SCAN+rVV10": 1.63, "optB88-vdW": 1.52, "RPBE": 1.51, "range": "0.12 eV, 8% of their mean size (0.11 eV without RPBE)"}, "reaction_energy_eV": {"rev-vdW-DF2": 1.56, "r²SCAN+rVV10": 1.52, "optB88-vdW": 1.54, "RPBE": 1.46, "range": "0.10 eV, 7% of their mean size (0.04 eV without RPBE)", "signs": "agree"}, "rates": {"about": "By transition-state theory, at kT/h over the highest in free energy of the top and the two sides, with no tunnelling, diffusion or count of equivalent paths. Where two fragments meet, a constant is per site, and is to be multiplied by both coverages. The adsorbate's atoms vibrate harmonically on a rigid slab, with imaginary modes and those under 50 cm⁻¹ raised to that, which understates the entropy of what is loosely bound.", "°C": [200, 300, 400], "forward": {"rev-vdW-DF2_zero_point_change_to_the_top_eV": -0.02, "rev-vdW-DF2_prefactor_over_the_top_at_300_°C_per_s": "3.5e+12", "log10_rate_constant_per_s": {"rev-vdW-DF2": [-3.7, -0.8, 1.2], "r²SCAN+rVV10": [-4.7, -1.6, 0.5], "optB88-vdW": [-3.5, -0.7, 1.3], "RPBE": [-3.4, -0.6, 1.3], "range": [1.3, 1.0, 0.8], "range_without_RPBE": [1.2, 0.9, 0.8]}}, "backward": {"rev-vdW-DF2_zero_point_change_to_the_top_eV": 0.0, "rev-vdW-DF2_prefactor_over_the_top_at_300_°C_per_s": "1.5e+12", "log10_rate_constant_per_s": {"rev-vdW-DF2": [12.4, 12.4, 12.3], "r²SCAN+rVV10": [11.0, 11.2, 11.3], "optB88-vdW": [12.4, 12.3, 12.3], "RPBE": [11.6, 11.7, 11.8], "range": [1.4, 1.2, 1.0], "range_without_RPBE": [1.4, 1.2, 1.0]}}}, "in_rev-vdW-DF2": {"apart": {"Ti(CH3)Cl*": "Ti to 1 N and 4 Ti; C to 1 Ti; Cl to 1 Ti", "Ti(CH3)*": "Ti to 1 N and 4 Ti; C to 1 Ti", "Cl*": "Cl to 1 Ti"}, "along_the_path": {"before": {"eV_against_the_top_on_the_structures_mesh": -1.55, "parting_Ti1–Cl6_Å": 2.33, "bonded": "Ti to 1 N and 4 Ti; C to 1 Ti; Cl to 1 Ti"}, "top": {"eV_against_the_top_on_the_structures_mesh": 0.0, "parting_Ti1–Cl6_Å": 3.83, "bonded": "Ti to 1 N and 4 Ti; C to 1 Ti; Cl to 1 Ti"}, "after": {"eV_against_the_top_on_the_structures_mesh": -0.09, "parting_Ti1–Cl6_Å": 4.79, "bonded": "Ti to 1 N and 4 Ti; C to 1 Ti; Cl to 1 Ti"}}, "at_the_top": {"bonds_to_the_slab_Å": {"Ti1–N(s)": [1.88], "Ti1–Ti(s)": [2.86, 2.92, 2.93, 3.01], "C2–Ti(s)": [2.47], "Cl6–Ti(s)": [2.54]}, "own_bonds_Å": {"Ti1–C2": 2.05, "C2–H3": 1.1, "C2–H4": 1.12, "C2–H5": 1.12}, "bader_charge_e": -0.31, "bader_charges_e": {"Ti1": 0.98, "C2": -0.55, "H3": 0.05, "H4": -0.03, "H5": -0.02, "Cl6": -0.74}, "work_function_eV": {"clean": 3.17, "with_it": 3.67}, "d_band_centre_of_the_bonded_atoms_when_clean_eV": 0.79, "largest_move_of_a_slab_atom_Å": 0.15, "wavenumbers_cm-1": "63i 86 101 122 148 197 240 312 340 353 494 546 1090 1356 1373 2733 2809 2995", "structure_Å": "Ti1 0.00 0.00 1.86; C2 1.95 0.32 2.42; H3 3.03 0.46 2.28; H4 1.81 -0.60 3.04; H5 1.57 1.21 2.98; Cl6 -3.74 0.69 2.38; Ti(s) -2.11 -0.51 -0.11; Ti(s) -0.36 2.06 -0.09; Ti(s) 2.20 0.32 -0.04; Ti(s) 0.48 -2.25 -0.08; N(s) 0.04 -0.10 -0.01; Ti(s) -4.48 1.14 0.00"}}, "run_times": ["a search for a fragment's poses with the learned potential PET-MAD (102 atoms): 513 s on 16 vCPUs (AMD EPYC).", "a search for a step's saddles with the learned potential PET-MAD (102 atoms): 575 s on 16 vCPUs (Intel Xeon).", "rev-vdW-DF2 search for a saddle and its ends in our DFT code, with the learned potential PET-MAD choosing the steps (102 atoms): 408 s on 16 vCPUs (AMD EPYC).", "rev-vdW-DF2 relaxation of a slab in our DFT code (96 atoms): 72 s on 16 vCPUs (Intel Xeon).", "rev-vdW-DF2 single point on a slab in our DFT code, with a search for lower electronic states, 3 runs (96 to 102 atoms): 50 to 460 s each on 16 vCPUs (AMD EPYC, Intel Xeon).", "r²SCAN+rVV10 single point on a slab in our DFT code, with a search for lower electronic states, 2 runs (96 to 102 atoms): 131 to 209 s each on 16 vCPUs (AMD EPYC).", "optB88-vdW single point on a slab in our DFT code, with a search for lower electronic states, 2 runs (96 to 102 atoms): 78 to 105 s each on 16 vCPUs (AMD EPYC, Intel Xeon).", "RPBE single point on a slab in our DFT code, with a search for lower electronic states, 2 runs (96 to 102 atoms): 47 to 102 s each on 16 vCPUs (Intel Xeon).", "searches for saddles and their ends with a learned potential, and not DFT (102 atoms): 16 s on one shared H100.", "rev-vdW-DF2 force constants of an adsorbate by finite differences in our DFT code (102 atoms): 723 s on 16 vCPUs (AMD EPYC)."]}